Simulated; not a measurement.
{"formula": "AgPdO2", "space_group": "P2/m", "property": "Seebeck coefficient against doping and temperature", "of": {"carriers": "electrons"}, "method": {"name": "Boltzmann equation at a constant relaxation time, on r²SCAN's bands with spin–orbit coupling", "program": "The DFT code and BoltzTraP2 26.3.1", "known_error": "In our tests on 18 doped crystals with gaps under 1 eV in r²SCAN, it missed 76 measured coefficients by 24 μV/K in the median, and nine in ten by under 100."}, "notes": ["BoltzTraP2 interpolated the bands from 470 k-points that symmetry leaves distinct, and misses further points near the edges by about 1 meV.", "The undoped values hang on the gap, and the coefficient above all on the assumption that electrons and holes have the same relaxation time.", "Each mass is that of one parabolic band with as many electrons and the same conductivity or Seebeck coefficient. Those are of the electrons alone, and count the undoped crystal's own among them.", "The values without an axis are for grains of all orientations side by side. In so low a symmetry the axes are the conductivity's principal ones, which are found anew at each doping and temperature.", "While one sign of carrier conducts, the coefficient depends on how the relaxation time changes with energy, and not on its length. The second set of values has scattering in proportion to the density of states, which in doped crystals missed measurements by more, nearly always falling short, and sometimes had the wrong sign.", "The highest power factor is sought among the dopings of 10¹⁷ to 10²¹ per cm³ that give the coefficient the carriers' own sign, and leave the Fermi level within 0.5 eV of the gap.", "Doping only moves the Fermi level in the static crystal's bands, which is crude at 10²¹ per cm³. Phonon drag and polarons are left out, and whether the crystal can be so doped or so heated isn't calculated.", "The remaining notes are on the crystal's structure and ground state.", "r²SCAN puts Cu's and Ag's filled d levels too high, so such a compound's gap is typically 0.8 to 1.5 eV too narrow, and can close."], "caution": "Some of these results are doubtful; see the notes after them.", "values": {"net_doping_per_cm3": [1e+18, 1e+19, 1e+20, 1e+21], "seebeck_coefficient_microvolt_per_K": {"300 K": [-425, -361, -172, -42], "600 K": [-131, -186, -232, -83], "900 K": [-116, -127, -189, -117]}, "seebeck_coefficient_with_scattering_by_density_of_states_microvolt_per_K": {"300 K": [-441, -334, -146, -19], "600 K": [-218, -241, -202, -40], "900 K": [-179, -182, -187, -63]}, "seebeck_coefficient_by_axis_microvolt_per_K": {"best conducting": {"300 K": [-433, -360, -171, -43], "600 K": [-155, -205, -234, -85], "900 K": [-136, -145, -199, -119]}, "second": {"300 K": [-451, -358, -168, -38], "600 K": [-170, -218, -230, -77], "900 K": [-152, -161, -203, -109]}, "third": {"300 K": [-253, -384, -194, -47], "600 K": [69, -5, -231, -91], "900 K": [43, 30, -96, -127]}}, "conductivity_over_relaxation_time_1e18_per_ohm_m_s": {"300 K": [0.056, 0.41, 4.1, 36], "600 K": [1.1, 1.2, 4.1, 35], "900 K": [4.1, 4.2, 5.8, 32]}, "conductivity_over_relaxation_time_by_axis_1e18_per_ohm_m_s": {"best conducting": {"300 K": [0.091, 0.67, 6.6, 59], "600 K": [1.7, 1.9, 6.6, 57], "900 K": [6.4, 6.6, 9.3, 53]}, "second": {"300 K": [0.064, 0.48, 4.7, 38], "600 K": [1.1, 1.3, 4.5, 36], "900 K": [4.1, 4.2, 6.1, 34]}, "third": {"300 K": [0.014, 0.084, 0.91, 11], "600 K": [0.42, 0.42, 1.1, 10], "900 K": [1.7, 1.7, 1.9, 9.9]}}, "undoped_seebeck_coefficient_microvolt_per_K": {"300 K": -186, "600 K": -124, "900 K": -115}, "undoped_seebeck_coefficient_with_scattering_by_density_of_states_microvolt_per_K": {"300 K": -293, "600 K": -215, "900 K": -178}, "undoped_seebeck_coefficient_by_axis_microvolt_per_K": {"best conducting": {"300 K": -209, "600 K": -148, "900 K": -135}, "second": {"300 K": -256, "600 K": -164, "900 K": -151}, "third": {"300 K": 141, "600 K": 77, "900 K": 45}}, "undoped_conductivity_over_relaxation_time_1e18_per_ohm_m_s": {"300 K": 0.035, "600 K": 1.1, "900 K": 4.1}, "undoped_conductivity_over_relaxation_time_by_axis_1e18_per_ohm_m_s": {"best conducting": {"300 K": 0.055, "600 K": 1.7, "900 K": 6.4}, "second": {"300 K": 0.037, "600 K": 1.1, "900 K": 4.1}, "third": {"300 K": 0.012, "600 K": 0.42, "900 K": 1.7}}, "undoped_carriers_of_each_sign_per_cm3": {"300 K": 5.6e+17, "600 K": 1.9e+19, "900 K": 8e+19}, "fermi_level_above_the_conduction_band_bottom_eV": {"300 K": [-0.1, -0.05, 0.02, 0.21], "600 K": [-0.11, -0.1, -0.02, 0.2], "900 K": [-0.1, -0.09, -0.05, 0.18]}, "conductivity_mass_in_electron_masses": {"300 K": [0.69, 0.69, 0.69, 0.78], "600 K": [0.72, 0.72, 0.72, 0.81], "900 K": [0.77, 0.77, 0.78, 0.88]}, "seebeck_mass_in_electron_masses": {"300 K": [1.7, 1.7, 1.6, 1.4], "600 K": [1.5, 1.5, 1.5, 1.4], "900 K": [1.5, 1.5, 1.5, 1.5]}, "highest_power_factor_over_relaxation_time_1e10_W_per_m_K2_s": {"300 K": 12, "600 K": 28, "900 K": 45}, "doping_at_that_power_factor_per_cm3": {"300 K": 1e+20, "600 K": 3e+20, "900 K": 7e+20}, "seebeck_coefficient_at_that_power_factor_microvolt_per_K": {"300 K": -151, "600 K": -148, "900 K": -140}, "gap_of_these_bands_eV": 0.26}, "structure": {"cell": {"a": 6.205, "b": 3.021, "c": 6.338, "beta": 117.28}, "sites": [["Ag", "1a", 0, 0, 0], ["Ag", "1c", 0, 0, 0.5], ["Pd", "1d", 0.5, 0, 0], ["Pd", "1h", 0.5, 0.5, 0.5], ["O", "2m", 0.2626, 0, 0.3585], ["O", "2n", 0.4025, 0.5, 0.7635]], "relaxed_in": "r²SCAN", "starting_structure": "a calculated one from the Materials Project"}, "ground_state": {"method": "r²SCAN", "program": "dft", "energy_above_hull_meV_per_atom": 0, "magnetic_order": "none"}, "notes_on_the_results": {"notes": ["The undoped crystal's own electrons and holes change the coefficient by 10 μV/K or more up to 10¹⁸ per cm³ at 300 K, up to 10²⁰ at 600 K and up to 10²⁰ at 900 K, and the second set's often at heavier doping and lower temperature too. Those values hang on the gap, and on giving electrons and holes the same relaxation time. r²SCAN usually makes a gap too narrow. HSE06 gives these bands a gap of 1.23 eV.", "The bands have a gap of 0.26 eV, against a gap of 0.25 eV without spin–orbit coupling.", "Within 0.3 eV of their bottom, the conduction bands have minima at a point near k = (0.43, 0.29, 0.08) (2 valleys) and at the zone-boundary point k = (0.5, 0, −0.5) (one valley, 0.29 eV higher). Here k is in the reciprocal axes of the conventional cell. Valleys with a barrier of under 15 meV between them count as one.", "The remaining notes are on the crystal's structure and ground state.", "Learned potentials relaxed some other structures of this formula and put them higher, and DFT didn't calculate them, so one may still be lower."]}, "run_times": {"this_property": ["r²SCAN+SOC single point with band energies, 3 runs (8 atoms, 168 k-points): from 18 s (bands at 138 k-points) to 29 s (bands at 263 k-points) on 16 vCPUs (Intel Xeon), summing to 76 s.", "BoltzTraP2, band interpolation and Boltzmann transport (8 atoms, 6 bands, 470 irreducible k-points): 8 s on 4 vCPUs (AMD EPYC).", "BoltzTraP2, band interpolation and search for valleys (8 atoms, 6 bands, 470 irreducible k-points): 5 s on 4 vCPUs (AMD EPYC).", "Together these used 21 vCPU-minutes."]}}